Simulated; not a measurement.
{"formula": "GaSnO2F", "space_group": "P4mm", "property": "orbital make-up of the electronic states", "method": {"name": "r²SCAN, with Löwdin's projections of the states", "program": "our DFT code", "known_error": "In our tests on 61 crystals, our DFT code and VASP agreed within 0.05 eV on a centre and 1 point on a share nine times in ten, but another choice of orbitals often changes a share by 10 to 60% of itself, and typically moves a centre by 0.1 eV, or by 0.3 for an early metal's d and 0.7 for a metal's p."}, "notes": ["Our DFT code projects the states on free atoms' orbitals, made orthogonal by Löwdin's method, and our own script averages over energy, so counts and shares are approximate.", "A shell's centre is the mean energy of the middle 80% of its filled states, over all its element's atoms, and its marks are the means around their 10% and 90% points. Its count includes its share of the bonds, so a formally empty shell has one too.", "What a shell has below the lowest energy that is counted, as in the 2s bands of N, O and F, is left out, so its count can be short.", "Energies are from the valence-band top, and states are counted down to −12 eV, or −17 for Ga 4s and Sn 5s. A shell may have gaps between its marks, so its centre is a mean and needn't be a level. Weight in a distant band can pull a mark far out, and the centre too.", "The shares of the highest filled and the lowest empty state are means over any states that are degenerate with them. Those within 0.3 eV can differ, since a flatter band nearby can outweigh that state.", "The rest of the states lies in shells that aren't named, such as most elements' outer s, or in no orbital, as between the atoms.", "These states are calculated without spin–orbit coupling, which would split Sn 5p.", "The remaining notes are on the crystal's structure and ground state.", "The gap in r²SCAN is typically 20 to 30% too narrow, by our tests."], "structure": {"cell": {"a": 3.747, "c": 4.894}, "sites": [["Ga", "1a", 0, 0, 0], ["Sn", "1b", 0.5, 0.5, 0.3842], ["O", "2c", 0.5, 0, 0.1211], ["F", "1a", 0, 0, 0.6279]], "relaxed_in": "r²SCAN", "starting_structure": "a calculated one from the Open Quantum Materials Database"}, "values": {"filled_shells": {"Ga 4s": {"electrons_per_atom": 0.5, "centre_eV": -7.32, "lower_mark_eV": -8.6, "upper_mark_eV": -4.4}, "Ga 4p": {"electrons_per_atom": 0.7, "centre_eV": -5.25, "lower_mark_eV": -7.0, "upper_mark_eV": -2.4}, "Sn 5s": {"electrons_per_atom": 1.6, "centre_eV": -3.75, "lower_mark_eV": -7.4, "upper_mark_eV": -0.3}, "Sn 5p": {"electrons_per_atom": 1.1, "centre_eV": -3.12, "lower_mark_eV": -5.9, "upper_mark_eV": -0.4}, "O 2p": {"electrons_per_atom": 5.0, "centre_eV": -3.91, "lower_mark_eV": -7.0, "upper_mark_eV": -1.7}, "F 2p": {"electrons_per_atom": 5.6, "centre_eV": -5.1, "lower_mark_eV": -6.9, "upper_mark_eV": -3.6}}, "shares_within_0.3_eV_of_the_valence_band_top_percent": {"Sn 5s": 38, "O 2p": 30, "Sn 5p": 20, "F 2p": 9, "Ga 4p": 2, "the rest": 1}, "shares_within_0.3_eV_of_the_conduction_band_bottom_percent": {"Ga 4s": 48, "Sn 5p": 12, "Ga 4p": 7, "O 2p": 6, "Sn 5s": 4, "F 2p": 3, "the rest": 20}, "shares_of_the_highest_filled_state_percent": {"Sn 5s": 40, "O 2p": 31, "Sn 5p": 20, "F 2p": 8, "the rest": 1}, "shares_of_the_lowest_empty_state_percent": {"Ga 4s": 58, "Ga 4p": 13, "Sn 5s": 6, "O 2p": 5, "F 2p": 1, "the rest": 16}}, "ground_state": {"method": "r²SCAN", "program": "our DFT code", "energy_above_hull_meV_per_atom": 85, "magnetic_order": "none"}, "run_times": {"this_property": ["Our DFT code, r²SCAN single point with density of states (5 atoms, 245 k-points, 2,700-point k-mesh for the density of states): 18 s on 4 vCPUs (AMD EPYC)."]}}